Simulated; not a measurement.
{"formula": "Sr2Mg3In2", "space_group": "C2/m", "property": "electric field gradients and quadrupole couplings", "method": {"name": "r²SCAN", "program": "dft", "known_error": "In our tests on 74 crystals, none a known magnet or with a U, 83 quadrupole couplings lay typically 10% from the measured ones, but small ones can be far off, and in four salts with nearly degenerate d orbitals Fe's Mössbauer splittings were mostly 1.6 to 3 times too large."}, "notes": ["The gradients are for atoms at rest. Vzz is the tensor's principal value of largest size. A coupling is the size of eQVzz/h, for the isotope's tabulated quadrupole moment Q (Stone, IAEA, INDC(NDS)-0833, 2021). A site's number counts its element's sites in the structure's order.", "Spin–orbit coupling is left out, which can move the gradients at and beside In. In our tests it moved some heavy elements' by next to nothing, and Bi's in Bi₂Se₃ by over half.", "The gradients are those of the magnetic state, whose order, uneven filling of the orbitals or slight distortion can give a site a gradient or an asymmetry that the structure's symmetry forbids. Where it makes a site's atoms differ, the largest is given. An NQR line leaves out the hyperfine field of that order, which would split it."], "caution": "Some of these results are doubtful; see the notes after them.", "values": {"sites": {"Sr": {"Vzz_1e21_V_per_m2": 2.84, "asymmetry": 0.82, "isotope": "87Sr", "quadrupole_coupling_size_MHz": 21.0, "highest_NQR_line_MHz": 3.3}, "Mg1": {"Vzz_1e21_V_per_m2": 1.59, "asymmetry": 0.05, "isotope": "25Mg", "quadrupole_coupling_size_MHz": 7.63, "highest_NQR_line_MHz": 2.29}, "Mg2": {"Vzz_1e21_V_per_m2": 0.47, "asymmetry": 0.6, "isotope": "25Mg", "quadrupole_coupling_size_MHz": 2.24, "highest_NQR_line_MHz": 0.635}, "In": {"Vzz_1e21_V_per_m2": 8.63, "asymmetry": 0.2, "Vzz_axis": "towards a neighbouring Mg", "isotope": "115In", "quadrupole_coupling_size_MHz": 161, "highest_NQR_line_MHz": 26.8}}}, "structure": {"cell": {"a": 11.967, "b": 4.898, "c": 7.749, "beta": 113.6}, "sites": [["Sr", "4i", 0.3514, 0, 0.2268], ["Mg", "2a", 0, 0, 0], ["Mg", "4i", 0.1159, 0, 0.4309], ["In", "4i", 0.3578, 0, 0.7734]], "relaxed_in": "r²SCAN", "starting_structure": "a calculated one from the Alexandria database"}, "ground_state": {"method": "r²SCAN", "program": "dft", "energy_above_hull_meV_per_atom": 49, "magnetic_order": "ferromagnetic", "kind_of_order_is_decided_in_this_method": false}, "notes_on_the_results": {"notes": ["By Löwdin's projections, In's p orbital along the axis of Vzz holds 0.91 electrons, and the two across it 1.12 each on average. These counts move charge from anions to cations, so they compare only between sites with like neighbours, and to about 0.03 electron. In our tests such counts followed large changes of a gradient, but not always those of about 10%.", "At Sr, Mg1 and Mg2, a coarser mesh of k-points may change the gradient by up to a quarter, or by 0.04 × 10²¹ V/m² where it is small.", "Where the asymmetry is near 1, Vzz's sign and axis say little.", "The remaining notes are on the crystal's structure and ground state.", "The magnetic order is undecided, since no order with opposed spins was tried. DFT often gives a metal weak moments that the real one lacks, so this one's may not be real."]}, "run_times": {"this_property": ["r²SCAN single point with electric field gradients, 2 runs (7 atoms, spin-polarised): 81 s (972 k-points) and 2.2 min (1,944 k-points) on 16 vCPUs (AMD EPYC).", "r²SCAN single point, 2 runs (7 atoms, 480 k-points, spin-polarised): 40 to 53 s each on 16 vCPUs (AMD EPYC).", "Together these used 81 vCPU-minutes."]}}